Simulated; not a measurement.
{"material": "amorphous Al₇₂B₂₈ oxynitride with 36% N", "nominal_atomic_percent": {"Al": 31.7, "B": 12.33, "N": 20.15, "O": 35.82}, "how_its_cells_were_made": "The learned potential PET-MAD-S 1.6 cooled 6 melts of about 100 atoms (starting temperature 3200 to 3900 K) at 89 to 110 K/ps, with its pressure corrected to DFT's, to 45% of their starting temperature, and then to 300 K in a few ps. VASP, in r²SCAN+rVV10 without spin, then relaxed each glass's atoms and volume at 0 K. Springs kept the hot anions from pairing. So fast a quench leaves more disorder than a real glass has, and the composition may really crystallise or unmix.", "cell": "Number 1 of 6. One cell's values scatter about the glass's.", "atoms_in_the_cell": {"Al": 32, "B": 12, "N": 20, "O": 36}, "structure": {"method": "A learned potential's quench, last relaxed in r²SCAN+rVV10 by our DFT code.", "cubic_cell_side_angstrom": 10.091, "positions_angstrom": {"Al": [[1.98, 9.59, 6.06], [6.41, 7.72, 6.24], [5.07, 5.44, 5.28], [9.76, 1.53, 2.02], [10.0, 4.29, 5.63], [5.24, 6.4, 2.25], [2.38, 4.9, 7.33], [1.47, 9.87, 0.67], [8.63, 9.05, 10.09], [9.64, 6.43, 9.12], [2.74, 1.63, 8.12], [3.23, 4.26, 9.72], [9.2, 3.89, 8.39], [8.11, 5.71, 4.36], [2.48, 7.59, 8.88], [0.3, 6.77, 6.62], [7.19, 2.85, 5.93], [5.11, 6.32, 9.28], [7.18, 5.34, 7.3], [7.82, 6.27, 1.35], [2.75, 1.15, 3.23], [4.5, 1.47, 5.03], [0.15, 0.86, 8.26], [7.57, 3.4, 2.67], [7.55, 1.16, 9.08], [7.83, 0.49, 4.11], [3.98, 8.49, 4.14], [6.52, 4.22, 0.21], [0.93, 6.88, 3.6], [6.12, 9.43, 1.61], [4.58, 9.22, 8.23], [3.13, 8.14, 1.79]], "B": [[3.32, 7.42, 6.34], [5.08, 1.58, 7.79], [6.43, 0.52, 6.52], [0.24, 1.8, 4.56], [4.59, 3.55, 6.52], [2.44, 5.35, 1.79], [5.91, 2.05, 1.32], [9.6, 4.11, 0.79], [9.4, 8.53, 4.84], [4.76, 3.55, 3.05], [7.63, 8.08, 3.59], [9.22, 9.14, 2.45]], "N": [[4.34, 0.83, 8.72], [9.91, 8.42, 3.46], [7.38, 6.77, 3.08], [7.93, 8.53, 5.01], [3.09, 8.55, 7.24], [6.43, 1.1, 5.17], [5.89, 4.06, 6.34], [4.55, 7.29, 5.51], [7.73, 9.24, 2.68], [4.91, 8.29, 2.5], [4.21, 2.19, 6.76], [3.94, 2.54, 3.65], [6.58, 1.53, 7.55], [8.34, 4.5, 1.45], [6.16, 6.11, 0.69], [10.08, 4.8, 9.72], [5.78, 3.32, 2.02], [9.77, 9.88, 1.28], [9.88, 5.97, 4.87], [3.28, 0.05, 4.75]], "O": [[2.72, 4.13, 1.26], [7.49, 4.42, 8.79], [4.93, 4.4, 9.4], [1.51, 0.84, 9.39], [0.34, 8.56, 5.84], [8.81, 7.35, 0.31], [6.92, 6.13, 5.59], [8.95, 9.81, 8.56], [6.99, 9.69, 0.02], [8.58, 3.78, 6.63], [6.04, 6.7, 7.79], [4.33, 7.96, 9.43], [1.97, 8.21, 0.39], [7.77, 3.92, 4.32], [0.8, 7.36, 8.31], [2.24, 6.54, 6.22], [8.75, 6.4, 7.53], [5.99, 9.34, 6.94], [2.48, 3.36, 8.42], [3.46, 6.32, 1.58], [6.75, 2.27, 0.2], [5.42, 0.9, 1.77], [2.48, 7.77, 3.5], [1.28, 5.68, 2.38], [1.41, 0.9, 6.98], [3.64, 4.52, 6.17], [9.25, 1.12, 5.04], [9.11, 2.14, 8.66], [8.19, 1.75, 2.78], [0.08, 2.91, 1.17], [0.74, 2.94, 5.04], [3.03, 5.85, 8.76], [0.67, 4.82, 7.12], [2.68, 10.09, 1.89], [0.89, 1.33, 3.37], [4.89, 4.98, 3.53]]}}, "density": {"method": "The volume that VASP's r²SCAN+rVV10 gave after the learned potential's quench.", "known_error": "It was 4% from the measured density (root mean square) in 45 oxide glasses and dense films.", "g_per_cm3": 2.99}, "thermal_conductivity": {"method": "Calculated by the harmonic theory of Allen and Feldman, in r²SCAN+rVV10 without spin, by our plane-wave PAW DFT code. That relaxed the cell's atoms again at its volume, to 0.003 eV/Å, and found its force constants by perturbation theory, at 500 eV and Γ. They were interpolated to 4×4×4 wavevectors, with the long-ranged forces of the Born charges. A mode's diffusivity sums its couplings to the others by the heat flux, and we gave that sum's delta function a Gaussian's standard deviation of 1.7 meV, which is four spacings of the lower half of the modes. The modes have Bose–Einstein statistics, and the structure is frozen at every temperature. Anharmonicity, the long free paths of sound waves, any electrons' heat and a film's interfaces are left out.", "known_error": "It usually reads low, and it failed its check on films. For about 55 bulk oxide glasses at room temperature, it gave a median 0.8 of the measured value, and 0.65 to 1.1 for eight in ten. About a quarter of those were measured as diffusivities, which we multiplied by our own heat capacities. For 19 oxide and nitride films the median was 0.8 too, but that range was 0.5 to 1.6, and it predicted the changes between one laboratory's films no better than assuming none. In–Zn and In–Ga–Zn oxides read 0.45 to 0.75, and no oxide of Hf or Zr could be checked. Other temperatures are nearly unchecked, and the cold values can be much lower still, as Si₃N₄'s was at 100 K.", "cautions": ["Some of these results are doubtful; see the notes after them."], "at_300_k_w_per_m_k": 1.26, "along_x_y_and_z_at_300_k_w_per_m_k": [1.25, 1.34, 1.19], "by_temperature_w_per_m_k": {"100 K": 0.488, "150 K": 0.771, "200 K": 0.985, "250 K": 1.14, "300 K": 1.26, "400 K": 1.41, "500 K": 1.5, "600 K": 1.55}, "notes_on_the_results": {"cautions": ["In this cell, halving or doubling the Gaussian changes the value at 100 K by 13%."]}}, "dielectric_response": {"method": "Perturbation theory in r²SCAN+rVV10 by our DFT code, on a shifted 2×2×2 mesh, with the ions' part from the harmonic modes at Γ. One soft mode can dominate that part in a cell.", "known_error": "These weren't themselves checked against measurements. In 356 oxide cells both constants were a median 2% above those of a method in VASP, whose static constant erred by about 25% against measured oxides. That one was 1.6 to 1.8 times too high for five of nine films with much La or Zr, and only 0.4 to 0.6 of the four highest measured constants, those of Nb₂O₅, SrTa₂O₆, LaLuO₃ and a bismuth borate.", "electronic_dielectric_constant": 3.26, "static_dielectric_constant": 8.26, "mean_born_charges_e": {"Al": 2.76, "B": 1.99, "N": -2.16, "O": -1.92}}, "run_times": ["r²SCAN+rVV10 relaxation, perturbation theory with a field and Allen–Feldman sums in our DFT code (100 atoms): 294 s on 16 vCPUs (AMD EPYC)."]}